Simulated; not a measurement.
{"material": "HfRu on CdSe(0001)", "family": "metallic compounds on III–V and II–VI semiconductors", "design": {"semiconductor": "CdSe", "face": "(0001)", "contact": "HfRu"}, "name": "HfRu on CdSe(0001)", "semiconductor": "CdSe", "semiconductor_face": "(0001)", "contact": "HfRu", "contact_structure": "relaxed from COD 1538250", "contact_space_group": "Pm-3m", "spin": "none, so any magnetic order is left out", "terminating_element": null, "segregated_element": null, "method": "Periodic cells of alternating semiconductor and contact, each with two interfaces and its own orientation of the contact, which takes the strain. The learned potential PET-MAD chose each cell's endings and arrangement. Our DFT code then relaxed all but the semiconductor's middle in r²SCAN (PAW, 480 eV). A barrier joins r²SCAN's Fermi level to the bulk's HSE06 band edges through the electrostatic potential in that middle, with spin–orbit coupling in the valence edge. It is the named face's, and the interface energy is the mean of that face's and the opposite one's. The interface energy is against the bulk semiconductor and the strained contact, whose strain energy is the learned potential's, at the chemical potentials given, which are in the middle of any range that is left free, and against the pure element for any added atoms. That with no reservoir has each cell at the potentials that favour it least, of those that the two crystals allow. A relaxation has settled once its forces are under 0.12 eV/Å and the next step promises under 0.03 eV, or once they are under 0.35 eV/Å and two steps have gained under 0.03 eV.", "check_against_measurements": {"summary": "This method failed its comparison with measurements on such contacts. Against 47 published barriers of cleanly laid contacts on III–V crystals, nearly all pure metals and two on an antimony-covered face, it was 0.30 eV off (root mean square), and 0.19 eV too low on average. The difference between two contacts on one crystal was 0.22 eV off, which is worse than the 0.17 eV of predicting none, though the difference between two semiconductors under one metal did beat that. These compounds, the ordered alloys and interface energies are unchecked. So these values are this method's, and aren't known to be a real contact's.", "properties": {}}, "notes": ["on this polar face the barrier is rough, as the potential's slope in the semiconductor's middle is followed in a straight line to the face", "every interface is clean and at 0 K; the search lets the outer 3 to 4 Å of each crystal mix, which for a reactive metal can take up most or all of the contact, as that may be only 11 Å thick", "the search is short and can miss the lowest arrangement, and the barriers have no image lowering or band bending", "the k-mesh is shifted to leave out the zone's centre, so states at a band's very edge aren't sampled; a negative barrier means that the Fermi level lies in the band, and its size is rough", "VASP supplied the band edges' small steps from the k-mesh to the true extrema, and the spin–orbit shift", "the search could add or remove outer atoms, so the element that meets the contact needn't be the one that usually ends this face", "the comparison with measurements above has no II–VI crystal; in a separate one, electron barriers on ZnS, ZnTe and CdTe were nearly 0.4 eV too low"], "caution": "Some of these results are doubtful; see the notes after them.", "electron_barrier_eV": -0.27, "hole_barrier_eV": 1.69, "hse06_band_gap_eV": 1.41, "interface_energy_J_per_m2": 0.32, "interface_energy_with_no_reservoir_J_per_m2": 1.37, "values_are": "means over the cells", "cells_without_a_result": 0, "barrier_standard_error_eV": 0.27, "barrier_standard_error_is": "from these cells' scatter", "chemical_potentials_against_the_elements_eV": {"Cd": -0.76, "Se": -0.76, "Hf": -0.86, "Ru": -0.86}, "cells": [{"contact_face": "(210)", "contact_strains_percent": [4.2, 0.9], "area_angstrom2": 98.1, "formula": "Cd41Hf36Ru32Se51", "electron_barrier_eV": -0.54, "hole_barrier_eV": 1.95, "interface_energy_J_per_m2": 0.47, "rough_electron_barrier_at_the_opposite_face_eV": 0.22, "depth_of_the_deepest_atom_whose_bonding_differs_from_the_bulks_angstrom": 4.0, "k_mesh": [4, 2, 1], "largest_force_eV_per_angstrom": 0.035, "relaxation_settled": true, "thickest_mixed_layer_angstrom": 0.0, "contact_atoms": 68, "contact_atoms_over_3.6_angstrom_from_the_semiconductors": 38, "structure_from_the_learned_potential": {"lattice_angstrom": [[0.0, 7.528, 0.0], [-13.038, 0.0, 0.0], [4.679, 3.093, 39.641]], "species": ["Hf", "Hf", "Hf", "Hf", "Ru", "Ru", "Ru", "Ru", "Hf", "Hf", "Hf", "Hf", "Ru", "Ru", "Ru", "Ru", "Hf", "Hf", "Hf", "Hf", "Se", "Se", "Se", "Cd", "Se", "Se", "Se", "Se", "Cd", "Cd", "Cd", "Cd", "Se", "Se", "Se", "Se", "Se", "Se", "Cd", "Cd", "Cd", "Cd", "Cd", "Cd", "Se", "Se", "Se", "Se", "Se", "Se", "Cd", "Cd", "Cd", "Cd", "Cd", "Cd", "Se", "Se", "Se", "Se", "Se", "Se", "Cd", "Cd", "Cd", "Cd", "Cd", "Cd", "Se", "Se", "Se", "Se", "Se", "Se", "Cd", "Cd", "Cd", "Cd", "Cd", "Cd", "Se", "Se", "Se", "Se", "Se", "Se", "Cd", "Cd", "Cd", "Cd", "Cd", "Cd", "Se", "Se", "Se", "Se", "Se", "Se", "Cd", "Cd", "Cd", "Cd", "Cd", "Cd", "Se", "Se", "Se", "Se", "Se", "Se", "Se", "Se", "Hf", "Hf", "Hf", "Hf", "Ru", "Ru", "Ru", "Ru", "Hf", "Hf", "Hf", "Hf", "Ru", "Ru", "Ru", "Ru", "Hf", "Hf", "Hf", "Hf", "Ru", "Ru", "Ru", "Ru", "Hf", "Hf", "Hf", "Hf", "Ru", "Ru", "Ru", "Ru", "Hf", "Hf", "Hf", "Hf", "Ru", "Ru", "Ru", "Ru", "Hf", "Hf", "Hf", "Hf", "Ru", "Ru", "Ru", "Ru"], "cartesian_positions_angstrom": [[-8.533, 3.654, -17.901], [-5.252, 3.646, -17.887], [-11.792, 3.687, -17.813], [-2.004, 3.659, -17.819], [-6.894, 5.904, -17.095], [-10.135, 5.896, -17.05], [-0.381, 5.892, -17.031], [-3.65, 5.888, -17.039], [-8.484, 0.667, -16.374], [-5.31, 0.663, -16.366], [-2.01, 0.707, -16.27], [-11.772, 0.713, -16.263], [-6.898, 2.936, -15.975], [-10.141, 2.896, -15.923], [-3.666, 2.872, -15.91], [-0.365, 2.884, -15.884], [-8.408, 4.856, -14.924], [-5.358, 4.847, -14.893], [-2.058, 4.716, -14.728], [-11.712, 4.723, -14.632], [-3.748, 6.94, -14.539], [-10.028, 6.922, -14.544], [-0.375, 6.834, -14.507], [-6.905, 1.63, -13.684], [-9.748, 3.118, -13.413], [-0.398, 3.221, -13.329], [-3.832, 3.336, -13.336], [-6.894, 5.579, -12.8], [-12.335, 6.787, -11.689], [-11.288, 4.289, -11.592], [-6.205, 3.302, -11.532], [-6.484, 0.376, -11.252], [-4.423, 0.007, -9.492], [-8.67, -0.017, -9.509], [-13.084, 0.064, -9.31], [-2.193, 3.776, -9.584], [-10.857, 3.739, -9.134], [-6.44, 3.756, -9.016], [-10.863, 6.34, -8.4], [-13.219, 2.629, -8.412], [-6.528, 6.353, -8.359], [-8.63, 2.371, -8.409], [-2.24, 6.135, -8.47], [-4.142, 2.445, -8.416], [-10.865, 6.273, -5.757], [-13.038, 2.509, -5.757], [-6.519, 6.273, -5.757], [-8.692, 2.509, -5.757], [-2.173, 6.273, -5.757], [-4.346, 2.509, -5.757], [-8.692, 7.528, -4.877], [-10.865, 3.764, -4.877], [-4.346, 7.528, -4.877], [-6.519, 3.764, -4.877], [0.0, 0.0, -4.877], [-2.173, 3.764, -4.877], [-8.692, 7.528, -2.212], [-10.865, 3.764, -2.212], [-4.346, 7.528, -2.212], [-6.519, 3.764, -2.212], [0.0, 0.0, -2.212], [-2.173, 3.764, -2.212], [-10.865, 6.273, -1.332], [-13.038, 2.509, -1.332], [-6.519, 6.273, -1.332], [-8.692, 2.509, -1.332], [-2.173, 6.273, -1.332], [-4.346, 2.509, -1.332], [-10.865, 6.273, 1.332], [-13.038, 2.509, 1.332], [-6.519, 6.273, 1.332], [-8.692, 2.509, 1.332], [-2.173, 6.273, 1.332], [-4.346, 2.509, 1.332], [-8.692, 7.528, 2.212], [-10.865, 3.764, 2.212], [-4.346, 7.528, 2.212], [-6.519, 3.764, 2.212], [0.0, 0.0, 2.212], [-2.173, 3.764, 2.212], [-8.692, 7.528, 4.877], [-10.865, 3.764, 4.877], [-4.346, 7.528, 4.877], [-6.519, 3.764, 4.877], [0.0, 0.0, 4.877], [-2.173, 3.764, 4.877], [-10.865, 6.273, 5.757], [-13.038, 2.509, 5.757], [-6.519, 6.273, 5.757], [-8.692, 2.509, 5.757], [-2.173, 6.273, 5.757], [-4.346, 2.509, 5.757], [-10.939, 6.313, 8.531], [-12.96, 2.592, 8.378], [-6.421, 6.34, 8.537], [-8.703, 2.564, 8.427], [-2.182, 6.139, 8.5], [-4.451, 2.598, 8.371], [-8.685, 0.005, 8.925], [-0.15, 0.127, 9.163], [-4.171, 0.16, 9.252], [-6.598, 3.834, 9.418], [-10.814, 3.81, 9.45], [-2.19, 3.636, 9.427], [-2.214, 1.614, 11.161], [-8.727, 4.059, 11.664], [-12.284, 3.976, 11.731], [-5.184, 3.973, 11.731], [-2.214, 5.989, 12.507], [-8.73, 0.453, 12.793], [-12.042, 0.354, 12.801], [-5.415, 0.357, 12.801], [-10.414, 2.561, 13.072], [-7.05, 2.559, 13.076], [-0.681, 2.358, 13.246], [-3.74, 2.367, 13.244], [-8.732, 4.4, 14.223], [-12.002, 4.377, 14.255], [-5.461, 4.383, 14.255], [-2.211, 4.22, 14.25], [-0.618, 6.597, 14.553], [-3.801, 6.6, 14.552], [-10.364, 6.566, 14.577], [-7.092, 6.567, 14.577], [-8.729, 1.398, 15.324], [-11.996, 1.372, 15.337], [-5.462, 1.375, 15.337], [-2.211, 1.343, 15.395], [-7.102, 3.619, 16.16], [-10.359, 3.616, 16.16], [-3.849, 3.617, 16.203], [-0.574, 3.615, 16.204], [-8.733, 5.954, 16.827], [-11.979, 5.95, 16.838], [-2.213, 5.936, 16.81], [-5.488, 5.952, 16.837], [-10.356, 0.634, 17.495], [-0.578, 0.618, 17.501], [-3.848, 0.62, 17.5], [-7.11, 0.636, 17.496], [-8.734, 2.898, 18.289], [-11.98, 2.887, 18.285], [-2.214, 2.889, 18.295], [-5.488, 2.891, 18.285], [-10.361, 5.187, 18.979], [-0.58, 5.178, 18.964], [-3.85, 5.18, 18.962], [-7.108, 5.192, 18.982], [-8.736, -0.064, 19.667], [-11.981, -0.066, 19.666], [-2.213, -0.082, 19.631], [-5.489, -0.062, 19.662], [-10.355, 2.195, 20.458], [-0.582, 2.183, 20.416], [-3.848, 2.187, 20.412], [-7.115, 2.203, 20.459], [-8.736, 4.425, 21.133], [-11.994, 4.404, 21.114], [-2.218, 4.398, 21.075], [-5.48, 4.415, 21.112]]}, "structure_relaxed_in_r2scan": {"lattice_angstrom": [[0.0, 7.528, 0.0], [-13.038, 0.0, 0.0], [4.681, 3.065, 39.588]], "species": ["Hf", "Hf", "Hf", "Hf", "Ru", "Ru", "Ru", "Ru", "Hf", "Hf", "Hf", "Hf", "Ru", "Ru", "Ru", "Ru", "Hf", "Hf", "Hf", "Hf", "Se", "Se", "Se", "Cd", "Se", "Se", "Se", "Se", "Cd", "Cd", "Cd", "Cd", "Se", "Se", "Se", "Se", "Se", "Se", "Cd", "Cd", "Cd", "Cd", "Cd", "Cd", "Se", "Se", "Se", "Se", "Se", "Se", "Cd", "Cd", "Cd", "Cd", "Cd", "Cd", "Se", "Se", "Se", "Se", "Se", "Se", "Cd", "Cd", "Cd", "Cd", "Cd", "Cd", "Se", "Se", "Se", "Se", "Se", "Se", "Cd", "Cd", "Cd", "Cd", "Cd", "Cd", "Se", "Se", "Se", "Se", "Se", "Se", "Cd", "Cd", "Cd", "Cd", "Cd", "Cd", "Se", "Se", "Se", "Se", "Se", "Se", "Cd", "Cd", "Cd", "Cd", "Cd", "Cd", "Se", "Se", "Se", "Se", "Se", "Se", "Se", "Se", "Hf", "Hf", "Hf", "Hf", "Ru", "Ru", "Ru", "Ru", "Hf", "Hf", "Hf", "Hf", "Ru", "Ru", "Ru", "Ru", "Hf", "Hf", "Hf", "Hf", "Ru", "Ru", "Ru", "Ru", "Hf", "Hf", "Hf", "Hf", "Ru", "Ru", "Ru", "Ru", "Hf", "Hf", "Hf", "Hf", "Ru", "Ru", "Ru", "Ru", "Hf", "Hf", "Hf", "Hf", "Ru", "Ru", "Ru", "Ru"], "cartesian_positions_angstrom": [[-8.54, 3.66, -17.897], [-5.248, 3.656, -17.88], [-11.789, 3.692, -17.793], [-1.999, 3.653, -17.825], [-6.889, 5.876, -17.107], [-10.132, 5.885, -17.056], [-0.384, 5.865, -17.035], [-3.649, 5.858, -17.057], [-8.497, 0.679, -16.401], [-5.314, 0.662, -16.404], [-2.01, 0.719, -16.314], [-11.763, 0.717, -16.285], [-6.893, 2.929, -15.967], [-10.129, 2.834, -15.946], [-3.675, 2.819, -15.916], [-0.372, 2.831, -15.904], [-8.416, 4.855, -14.926], [-5.353, 4.867, -14.886], [-2.041, 4.768, -14.794], [-11.714, 4.793, -14.644], [-3.768, 6.972, -14.561], [-10.007, 6.938, -14.545], [-0.391, 6.884, -14.523], [-6.906, 1.579, -13.709], [-9.752, 3.12, -13.429], [-0.415, 3.242, -13.355], [-3.815, 3.352, -13.372], [-6.897, 5.627, -12.793], [-12.325, 6.756, -11.725], [-11.315, 4.243, -11.628], [-6.206, 3.312, -11.604], [-6.435, 0.405, -11.236], [-4.414, 0.003, -9.439], [-8.664, -0.024, -9.492], [-13.079, 0.051, -9.31], [-2.198, 3.772, -9.567], [-10.868, 3.741, -9.14], [-6.452, 3.753, -9.053], [-10.867, 6.336, -8.415], [-13.21, 2.611, -8.428], [-6.538, 6.332, -8.367], [-8.646, 2.378, -8.427], [-2.224, 6.138, -8.476], [-4.163, 2.466, -8.423], [-10.865, 6.273, -5.757], [-13.038, 2.509, -5.757], [-6.519, 6.273, -5.757], [-8.692, 2.509, -5.757], [-2.173, 6.273, -5.757], [-4.346, 2.509, -5.757], [-8.692, 7.528, -4.877], [-10.865, 3.764, -4.877], [-4.346, 7.528, -4.877], [-6.519, 3.764, -4.877], [0.0, 0.0, -4.877], [-2.173, 3.764, -4.877], [-8.692, 7.528, -2.212], [-10.865, 3.764, -2.212], [-4.346, 7.528, -2.212], [-6.519, 3.764, -2.212], [0.0, 0.0, -2.212], [-2.173, 3.764, -2.212], [-10.865, 6.273, -1.332], [-13.038, 2.509, -1.332], [-6.519, 6.273, -1.332], [-8.692, 2.509, -1.332], [-2.173, 6.273, -1.332], [-4.346, 2.509, -1.332], [-10.865, 6.273, 1.332], [-13.038, 2.509, 1.332], [-6.519, 6.273, 1.332], [-8.692, 2.509, 1.332], [-2.173, 6.273, 1.332], [-4.346, 2.509, 1.332], [-8.692, 7.528, 2.212], [-10.865, 3.764, 2.212], [-4.346, 7.528, 2.212], [-6.519, 3.764, 2.212], [0.0, 0.0, 2.212], [-2.173, 3.764, 2.212], [-8.692, 7.528, 4.877], [-10.865, 3.764, 4.877], [-4.346, 7.528, 4.877], [-6.519, 3.764, 4.877], [0.0, 0.0, 4.877], [-2.173, 3.764, 4.877], [-10.865, 6.273, 5.757], [-13.038, 2.509, 5.757], [-6.519, 6.273, 5.757], [-8.692, 2.509, 5.757], [-2.173, 6.273, 5.757], [-4.346, 2.509, 5.757], [-10.947, 6.337, 8.506], [-12.927, 2.626, 8.36], [-6.404, 6.362, 8.51], [-8.702, 2.582, 8.416], [-2.175, 6.148, 8.479], [-4.472, 2.634, 8.352], [-8.68, 0.015, 8.851], [-0.166, 0.168, 9.156], [-4.144, 0.204, 9.243], [-6.621, 3.862, 9.481], [-10.781, 3.844, 9.526], [-2.182, 3.633, 9.42], [-2.216, 1.601, 11.122], [-8.729, 4.065, 11.681], [-12.305, 3.983, 11.734], [-5.172, 3.977, 11.735], [-2.217, 6.025, 12.551], [-8.735, 0.447, 12.782], [-12.049, 0.337, 12.806], [-5.418, 0.337, 12.81], [-10.41, 2.546, 13.134], [-7.058, 2.543, 13.138], [-0.673, 2.351, 13.235], [-3.756, 2.356, 13.232], [-8.734, 4.45, 14.241], [-12.01, 4.426, 14.263], [-5.461, 4.43, 14.263], [-2.215, 4.183, 14.211], [-0.598, 6.592, 14.576], [-3.831, 6.596, 14.58], [-10.364, 6.568, 14.585], [-7.107, 6.571, 14.588], [-8.734, 1.433, 15.342], [-11.987, 1.394, 15.348], [-5.48, 1.398, 15.35], [-2.214, 1.355, 15.398], [-7.106, 3.631, 16.168], [-10.362, 3.624, 16.164], [-3.853, 3.608, 16.181], [-0.578, 3.606, 16.182], [-8.734, 5.94, 16.835], [-11.984, 5.926, 16.84], [-2.214, 5.925, 16.81], [-5.484, 5.932, 16.841], [-10.356, 0.622, 17.478], [-0.576, 0.601, 17.472], [-3.852, 0.605, 17.476], [-7.11, 0.628, 17.481], [-8.734, 2.88, 18.275], [-11.984, 2.866, 18.269], [-2.213, 2.879, 18.27], [-5.483, 2.872, 18.269], [-10.354, 5.173, 18.95], [-0.574, 5.158, 18.933], [-3.858, 5.16, 18.93], [-7.111, 5.187, 18.962], [-8.733, -0.065, 19.636], [-11.984, -0.079, 19.624], [-2.212, -0.097, 19.595], [-5.486, -0.07, 19.624], [-10.356, 2.175, 20.412], [-0.58, 2.156, 20.363], [-3.852, 2.165, 20.368], [-7.109, 2.19, 20.419], [-8.734, 4.411, 21.072], [-11.998, 4.395, 21.051], [-2.214, 4.376, 21.024], [-5.473, 4.41, 21.046]]}}, {"contact_face": "(100)", "contact_strains_percent": [-1.1, -4.9], "area_angstrom2": 98.1, "formula": "Cd41Hf49Ru40Se50", "electron_barrier_eV": -0.01, "hole_barrier_eV": 1.42, "interface_energy_J_per_m2": 0.17, "rough_electron_barrier_at_the_opposite_face_eV": -0.2, "k_mesh": [4, 2, 1], "largest_force_eV_per_angstrom": 0.119, "relaxation_settled": true, "thickest_mixed_layer_angstrom": 0.1, "contact_atoms": 89, "contact_atoms_over_3.6_angstrom_from_the_semiconductors": 58, "structure_from_the_learned_potential": {"lattice_angstrom": [[-8.692, 0.0, 0.0], [2.173, -11.292, 0.0], [0.169, -4.584, 41.995]], "species": ["Ru", "Ru", "Ru", "Ru", "Ru", "Ru", "Ru", "Ru", "Ru", "Ru", "Cd", "Hf", "Hf", "Hf", "Hf", "Hf", "Hf", "Hf", "Hf", "Hf", "Se", "Se", "Se", "Se", "Se", "Se", "Se", "Cd", "Cd", "Cd", "Cd", "Se", "Se", "Se", "Se", "Se", "Se", "Cd", "Cd", "Cd", "Cd", "Cd", "Cd", "Se", "Se", "Se", "Se", "Se", "Se", "Cd", "Cd", "Cd", "Cd", "Cd", "Cd", "Se", "Se", "Se", "Se", "Se", "Se", "Cd", "Cd", "Cd", "Cd", "Cd", "Cd", "Se", "Se", "Se", "Se", "Se", "Se", "Cd", "Cd", "Cd", "Cd", "Cd", "Cd", "Se", "Se", "Se", "Se", "Se", "Se", "Cd", "Cd", "Cd", "Cd", "Cd", "Cd", "Se", "Se", "Se", "Se", "Se", "Se", "Cd", "Cd", "Cd", "Cd", "Cd", "Cd", "Se", "Se", "Se", "Se", "Se", "Se", "Se", "Hf", "Hf", "Hf", "Hf", "Hf", "Hf", "Hf", "Hf", "Hf", "Hf", "Ru", "Ru", "Ru", "Ru", "Ru", "Ru", "Ru", "Ru", "Ru", "Ru", "Hf", "Hf", "Hf", "Hf", "Hf", "Hf", "Hf", "Hf", "Hf", "Hf", "Ru", "Ru", "Ru", "Ru", "Ru", "Ru", "Ru", "Ru", "Ru", "Ru", "Hf", "Hf", "Hf", "Hf", "Hf", "Hf", "Hf", "Hf", "Hf", "Hf", "Ru", "Ru", "Ru", "Ru", "Ru", "Ru", "Ru", "Ru", "Ru", "Ru", "Hf", "Hf", "Hf", "Hf", "Hf", "Hf", "Hf", "Hf", "Hf", "Hf"], "cartesian_positions_angstrom": [[-2.052, -2.544, -16.691], [0.015, -9.298, -16.674], [-4.277, -9.3, -16.667], [-4.301, -0.238, -16.664], [-2.115, -7.066, -16.664], [-4.267, -4.857, -16.644], [0.018, -4.817, -16.638], [-6.526, -2.543, -16.613], [-6.478, -7.051, -16.537], [-8.654, -0.27, -16.488], [-4.308, -2.544, -15.004], [-6.528, -9.348, -15.03], [-6.377, -4.753, -14.994], [-0.023, -7.001, -15.003], [-2.284, -0.327, -14.951], [-2.16, -4.703, -14.936], [-6.391, -0.295, -14.906], [-2.168, -9.298, -14.915], [-4.282, -7.079, -14.89], [0.057, -2.517, -14.872], [0.238, -4.838, -13.279], [-2.102, -7.05, -13.215], [-2.271, -2.372, -13.14], [-4.65, -9.319, -13.119], [0.416, -9.645, -12.992], [-5.104, -5.473, -12.749], [-7.146, -1.645, -12.71], [-4.478, -0.061, -12.344], [-6.388, -11.001, -11.653], [-7.177, -5.63, -11.041], [-2.978, -5.873, -11.01], [0.023, -7.386, -9.563], [-4.396, 0.039, -9.602], [-2.297, -3.833, -9.434], [-4.324, -7.47, -9.318], [-6.654, -3.756, -9.227], [-6.609, -11.207, -9.107], [-6.629, -8.61, -8.391], [-0.191, -4.985, -8.324], [-2.184, -8.78, -8.444], [-4.487, -4.949, -8.32], [-6.508, -1.177, -8.441], [-2.342, -1.258, -8.456], [-6.519, -8.782, -5.757], [0.0, -5.018, -5.757], [-2.173, -8.782, -5.757], [-4.346, -5.018, -5.757], [-6.519, -1.255, -5.757], [-2.173, -1.255, -5.757], [-4.346, -7.528, -4.877], [-6.519, -3.764, -4.877], [0.0, -7.528, -4.877], [-2.173, -3.764, -4.877], [-4.346, 0.0, -4.877], [0.0, 0.0, -4.877], [-4.346, -7.528, -2.212], [-6.519, -3.764, -2.212], [0.0, -7.528, -2.212], [-2.173, -3.764, -2.212], [-4.346, 0.0, -2.212], [0.0, 0.0, -2.212], [-6.519, -8.782, -1.332], [0.0, -5.018, -1.332], [-2.173, -8.782, -1.332], [-4.346, -5.018, -1.332], [-6.519, -1.255, -1.332], [-2.173, -1.255, -1.332], [-6.519, -8.782, 1.332], [0.0, -5.018, 1.332], [-2.173, -8.782, 1.332], [-4.346, -5.018, 1.332], [-6.519, -1.255, 1.332], [-2.173, -1.255, 1.332], [-4.346, -7.528, 2.212], [-6.519, -3.764, 2.212], [0.0, -7.528, 2.212], [-2.173, -3.764, 2.212], [-4.346, 0.0, 2.212], [0.0, 0.0, 2.212], [-4.346, -7.528, 4.877], [-6.519, -3.764, 4.877], [0.0, -7.528, 4.877], [-2.173, -3.764, 4.877], [-4.346, 0.0, 4.877], [0.0, 0.0, 4.877], [-6.519, -8.782, 5.757], [0.0, -5.018, 5.757], [-2.173, -8.782, 5.757], [-4.346, -5.018, 5.757], [-6.519, -1.255, 5.757], [-2.173, -1.255, 5.757], [-6.553, -8.744, 8.418], [0.012, -5.158, 8.5], [-2.347, -8.801, 8.481], [-4.24, -4.955, 8.445], [-6.516, -1.306, 8.38], [-2.129, -1.175, 8.41], [-6.508, -3.841, 9.162], [2.25, -11.24, 9.206], [-4.369, -0.039, 9.224], [-2.045, -3.69, 9.257], [-4.449, -7.409, 9.382], [-0.125, -7.717, 9.402], [-2.068, -6.58, 11.803], [-5.74, -7.098, 11.812], [-6.36, -3.333, 11.779], [0.155, -9.134, 11.851], [-1.938, -2.882, 11.852], [-8.254, -0.172, 11.88], [-4.4, -0.29, 11.914], [-1.863, -0.443, 13.567], [0.345, -2.584, 13.615], [-6.427, -9.254, 13.652], [-4.244, -2.518, 13.645], [-0.008, -7.136, 13.716], [-3.903, -7.182, 13.74], [-6.271, -5.085, 13.715], [-1.798, -9.554, 13.755], [-1.969, -4.725, 13.764], [-6.372, -0.254, 13.789], [-4.134, -4.888, 15.298], [-4.125, -9.387, 15.316], [0.221, -4.854, 15.295], [-6.297, -2.587, 15.383], [-1.967, -2.582, 15.395], [-4.116, -0.364, 15.431], [-8.496, -0.354, 15.414], [0.218, -9.412, 15.442], [-6.334, -7.161, 15.426], [-1.925, -7.158, 15.502], [-4.138, -2.613, 17.047], [-1.954, -9.407, 17.103], [-6.312, -0.348, 17.085], [0.227, -2.619, 17.034], [-1.955, -4.858, 17.073], [-4.131, -7.138, 17.087], [-6.301, -9.384, 17.053], [-1.944, -0.374, 17.048], [-6.301, -4.882, 17.048], [0.218, -7.127, 17.094], [-1.955, -2.62, 18.728], [0.221, -9.392, 18.739], [-4.131, -0.363, 18.739], [-6.303, -2.622, 18.722], [0.221, -4.872, 18.72], [-1.958, -7.128, 18.755], [-4.132, -9.387, 18.74], [-8.473, -0.358, 18.74], [-4.132, -4.874, 18.717], [-6.298, -7.13, 18.749], [-4.13, -2.614, 20.373], [-1.955, -9.387, 20.395], [-6.303, -0.355, 20.389], [0.22, -2.615, 20.368], [-1.957, -4.87, 20.384], [-4.13, -7.126, 20.403], [-6.301, -9.384, 20.388], [-1.953, -0.356, 20.374], [-6.299, -4.871, 20.386], [0.22, -7.127, 20.398], [-1.952, -2.615, 22.012], [0.223, -9.387, 22.029], [-4.129, -0.353, 22.025], [-6.308, -2.619, 22.015], [0.218, -4.868, 22.04], [-1.962, -7.124, 22.018], [-4.133, -9.385, 22.04], [-8.475, -0.356, 22.037], [-4.131, -4.872, 22.038], [-6.295, -7.126, 22.053], [-4.131, -2.606, 23.69], [-1.954, -9.386, 23.704], [-6.311, -0.352, 23.71], [0.213, -2.616, 23.679], [-1.954, -4.865, 23.71], [-4.124, -7.125, 23.75], [-6.296, -9.377, 23.707], [-1.948, -0.349, 23.686], [-6.309, -4.87, 23.726], [0.216, -7.12, 23.727]]}, "structure_relaxed_in_r2scan": {"lattice_angstrom": [[-8.692, 0.0, 0.0], [2.173, -11.292, 0.0], [0.184, -4.562, 42.003]], "species": ["Ru", "Ru", "Ru", "Ru", "Ru", "Ru", "Ru", "Ru", "Ru", "Ru", "Cd", "Hf", "Hf", "Hf", "Hf", "Hf", "Hf", "Hf", "Hf", "Hf", "Se", "Se", "Se", "Se", "Se", "Se", "Se", "Cd", "Cd", "Cd", "Cd", "Se", "Se", "Se", "Se", "Se", "Se", "Cd", "Cd", "Cd", "Cd", "Cd", "Cd", "Se", "Se", "Se", "Se", "Se", "Se", "Cd", "Cd", "Cd", "Cd", "Cd", "Cd", "Se", "Se", "Se", "Se", "Se", "Se", "Cd", "Cd", "Cd", "Cd", "Cd", "Cd", "Se", "Se", "Se", "Se", "Se", "Se", "Cd", "Cd", "Cd", "Cd", "Cd", "Cd", "Se", "Se", "Se", "Se", "Se", "Se", "Cd", "Cd", "Cd", "Cd", "Cd", "Cd", "Se", "Se", "Se", "Se", "Se", "Se", "Cd", "Cd", "Cd", "Cd", "Cd", "Cd", "Se", "Se", "Se", "Se", "Se", "Se", "Se", "Hf", "Hf", "Hf", "Hf", "Hf", "Hf", "Hf", "Hf", "Hf", "Hf", "Ru", "Ru", "Ru", "Ru", "Ru", "Ru", "Ru", "Ru", "Ru", "Ru", "Hf", "Hf", "Hf", "Hf", "Hf", "Hf", "Hf", "Hf", "Hf", "Hf", "Ru", "Ru", "Ru", "Ru", "Ru", "Ru", "Ru", "Ru", "Ru", "Ru", "Hf", "Hf", "Hf", "Hf", "Hf", "Hf", "Hf", "Hf", "Hf", "Hf", "Ru", "Ru", "Ru", "Ru", "Ru", "Ru", "Ru", "Ru", "Ru", "Ru", "Hf", "Hf", "Hf", "Hf", "Hf", "Hf", "Hf", "Hf", "Hf", "Hf"], "cartesian_positions_angstrom": [[-2.055, -2.57, -16.717], [0.008, -9.316, -16.693], [-4.293, -9.324, -16.707], [-4.297, -0.254, -16.668], [-2.131, -7.085, -16.688], [-4.272, -4.865, -16.682], [0.031, -4.825, -16.686], [-6.518, -2.559, -16.641], [-6.488, -7.079, -16.636], [-8.658, -0.3, -16.584], [-4.332, -2.575, -14.994], [-6.52, -9.358, -15.092], [-6.39, -4.818, -15.054], [-0.024, -7.046, -15.032], [-2.275, -0.372, -14.957], [-2.152, -4.684, -14.971], [-6.418, -0.306, -14.93], [-2.15, -9.333, -14.907], [-4.276, -7.1, -14.934], [0.063, -2.535, -14.896], [0.247, -4.845, -13.328], [-2.125, -7.006, -13.266], [-2.297, -2.383, -13.098], [-4.638, -9.328, -13.177], [0.421, -9.568, -13.054], [-5.139, -5.465, -12.772], [-7.197, -1.624, -12.717], [-4.439, -0.101, -12.404], [-6.422, -10.959, -11.672], [-7.184, -5.688, -11.083], [-2.978, -5.772, -11.08], [0.04, -7.386, -9.507], [-4.394, 0.044, -9.589], [-2.302, -3.817, -9.384], [-4.307, -7.452, -9.35], [-6.647, -3.757, -9.254], [-6.596, -11.202, -9.09], [-6.575, -8.606, -8.41], [-0.167, -4.964, -8.339], [-2.181, -8.774, -8.468], [-4.503, -4.962, -8.33], [-6.501, -1.186, -8.464], [-2.336, -1.232, -8.472], [-6.519, -8.782, -5.757], [0.0, -5.018, -5.757], [-2.173, -8.782, -5.757], [-4.346, -5.018, -5.757], [-6.519, -1.255, -5.757], [-2.173, -1.255, -5.757], [-4.346, -7.528, -4.877], [-6.519, -3.764, -4.877], [0.0, -7.528, -4.877], [-2.173, -3.764, -4.877], [-4.346, 0.0, -4.877], [0.0, 0.0, -4.877], [-4.346, -7.528, -2.212], [-6.519, -3.764, -2.212], [0.0, -7.528, -2.212], [-2.173, -3.764, -2.212], [-4.346, 0.0, -2.212], [0.0, 0.0, -2.212], [-6.519, -8.782, -1.332], [0.0, -5.018, -1.332], [-2.173, -8.782, -1.332], [-4.346, -5.018, -1.332], [-6.519, -1.255, -1.332], [-2.173, -1.255, -1.332], [-6.519, -8.782, 1.332], [0.0, -5.018, 1.332], [-2.173, -8.782, 1.332], [-4.346, -5.018, 1.332], [-6.519, -1.255, 1.332], [-2.173, -1.255, 1.332], [-4.346, -7.528, 2.212], [-6.519, -3.764, 2.212], [0.0, -7.528, 2.212], [-2.173, -3.764, 2.212], [-4.346, 0.0, 2.212], [0.0, 0.0, 2.212], [-4.346, -7.528, 4.877], [-6.519, -3.764, 4.877], [0.0, -7.528, 4.877], [-2.173, -3.764, 4.877], [-4.346, 0.0, 4.877], [0.0, 0.0, 4.877], [-6.519, -8.782, 5.757], [0.0, -5.018, 5.757], [-2.173, -8.782, 5.757], [-4.346, -5.018, 5.757], [-6.519, -1.255, 5.757], [-2.173, -1.255, 5.757], [-6.526, -8.767, 8.411], [-0.002, -5.186, 8.478], [-2.354, -8.799, 8.459], [-4.255, -4.965, 8.419], [-6.526, -1.335, 8.364], [-2.138, -1.202, 8.394], [-6.525, -3.871, 9.198], [2.241, -11.274, 9.232], [-4.382, -0.048, 9.214], [-2.065, -3.724, 9.284], [-4.449, -7.394, 9.447], [-0.106, -7.751, 9.387], [-2.16, -6.758, 11.88], [-5.841, -7.022, 11.85], [-6.356, -3.3, 11.792], [0.197, -9.166, 11.86], [-1.973, -2.957, 11.868], [-8.269, -0.236, 11.917], [-4.391, -0.256, 11.907], [-1.953, -0.347, 13.546], [0.261, -2.525, 13.644], [-6.386, -9.338, 13.66], [-4.176, -2.527, 13.641], [0.14, -7.162, 13.714], [-4.047, -7.161, 13.812], [-6.286, -4.975, 13.766], [-1.86, -9.408, 13.678], [-1.954, -4.815, 13.792], [-6.317, -0.277, 13.801], [-4.124, -4.861, 15.358], [-4.117, -9.372, 15.368], [0.229, -4.861, 15.35], [-6.291, -2.58, 15.393], [-1.948, -2.585, 15.382], [-4.111, -0.347, 15.413], [-8.475, -0.343, 15.416], [0.229, -9.382, 15.422], [-6.308, -7.136, 15.441], [-1.926, -7.134, 15.477], [-4.127, -2.593, 17.026], [-1.941, -9.394, 17.052], [-6.301, -0.346, 17.06], [0.229, -2.6, 17.023], [-1.947, -4.842, 17.061], [-4.115, -7.126, 17.082], [-6.299, -9.381, 17.044], [-1.945, -0.356, 17.025], [-6.294, -4.864, 17.053], [0.224, -7.118, 17.069], [-1.948, -2.605, 18.713], [0.227, -9.382, 18.724], [-4.122, -0.35, 18.72], [-6.298, -2.61, 18.714], [0.226, -4.86, 18.715], [-1.948, -7.116, 18.734], [-4.124, -9.378, 18.719], [-8.471, -0.348, 18.726], [-4.124, -4.859, 18.715], [-6.293, -7.12, 18.737], [-4.125, -2.604, 20.359], [-1.948, -9.377, 20.363], [-6.296, -0.349, 20.367], [0.222, -2.604, 20.356], [-1.953, -4.862, 20.373], [-4.12, -7.121, 20.388], [-6.297, -9.38, 20.368], [-1.952, -0.348, 20.359], [-6.294, -4.864, 20.377], [0.223, -7.121, 20.378], [-1.95, -2.61, 22.005], [0.228, -9.377, 22.011], [-4.126, -0.346, 22.003], [-6.301, -2.611, 22.005], [0.223, -4.866, 22.024], [-1.958, -7.118, 22.011], [-4.124, -9.378, 22.014], [-8.469, -0.348, 22.02], [-4.125, -4.866, 22.021], [-6.29, -7.118, 22.027], [-4.124, -2.602, 23.68], [-1.946, -9.385, 23.681], [-6.296, -0.359, 23.688], [0.218, -2.613, 23.673], [-1.952, -4.867, 23.704], [-4.117, -7.122, 23.735], [-6.29, -9.376, 23.684], [-1.953, -0.347, 23.677], [-6.296, -4.866, 23.715], [0.225, -7.122, 23.693]]}}], "notes_on_the_results": {"notes": ["in cells 1 and 2 the two interfaces together are rich in the semiconductor's anions, as the search could choose among a face's endings and add atoms; a real contact with fewer to draw on could have another barrier", "at electron barriers under 0.16 eV the Fermi level is inside r²SCAN's own conduction band, whose electrons may hold the barrier up", "the search could add or remove atoms at the chemical potentials given, as if from a reservoir, and the interface energy includes what that gained; had the two crystals been their only source, with pure elements left over, the same cells would give 1.37 J/m², or less if those elements reacted in turn", "the calculated gap is 0.2 to 0.4 eV narrower than the measured one"]}, "run_times": ["structure search with the learned potential PET-MAD, 3 runs (84 to 180 atoms): 491 to 1,010 s each on 16 vCPUs (AMD EPYC).", "r²SCAN relaxation in our DFT code (160 atoms): 995 s on 16 vCPUs (Intel Xeon).", "r²SCAN single point in our DFT code (160 atoms): 439 s on 60 vCPUs (AMD EPYC).", "r²SCAN relaxation in our DFT code (180 atoms): 850 s on 60 vCPUs (Intel Xeon).", "r²SCAN single point in our DFT code (180 atoms): 492 s on 60 vCPUs (Intel Xeon)."]}